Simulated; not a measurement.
{"formula": "MnSe2", "space_group": "Pa-3", "property": "relaxed structure and ground state", "method": {"name": "PBE", "program": "dft", "in_general": "The crystal is relaxed with density functional theory in a plane-wave PAW code, using PBE, a GGA functional, with spin. DFT starts from a learned potential's guess (PET-MAD or PET-OMat) where that lies near the starting structure, and from the starting structure too where the guess goes far. A few collinear magnetic orders are tried wherever a moment survives, and the relaxation keeps the starting symmetry unless such an order lowers it. All this is at 0 K, for perfectly ordered crystals, without zero-point energy, spin–orbit coupling, a Hubbard U or long-range dispersion forces.", "caveats": ["The ground state's runs didn't search the filling of the open d or f shell, so a state of lower energy, perhaps with a gap, may have been missed."]}, "values": {"volume_Å3_per_atom": 17.97, "density_g_per_cm3": 6.56, "formation_energy_eV_per_atom": -0.298, "band_gap_eV": 0.0, "magnetic_order": "antiferromagnetic", "net_spin_moment_μB_per_formula_unit": 0.0, "largest_atomic_spin_moment_μB": 2.43}, "structure": {"cell": {"a": 5.997}, "sites": [["Mn", "4a", 0, 0, 0], ["Se", "8c", 0.3688, 0.3688, 0.3688]], "relaxed_in": "PBE", "starting_structure": "a measured one from the Crystallography Open Database", "before_relaxation": {"space_group": "Pa-3", "cell": {"a": 6.417}, "sites": [["Mn", "4a", 0, 0, 0], ["Se", "8c", 0.393, 0.393, 0.393]]}}, "measured": ["Measured at an unlisted temperature: a = 6.417 Å (Elliott, Journal of the American Chemical Society, 1937; COD 1010097). Cells that old were often given in kX units, and so may be 0.2% too short. The relaxed volume is 18.4% smaller. In the measured cell, the relaxed fractional coordinates put every atom within 0.27 Å of its measured place. One Se atom's nearest neighbours in the measured crystal include Se at 2.38 Å, and in the relaxed one those two lie 2.73 Å apart."], "notes_on_the_results": {"notes": ["Relaxed MnSe₂: space group Pa-3, 12 atoms in the primitive cell, 17.97 Å³ per atom, 6.56 g/cm³", "Neighbours: Mn has 6 Se at 2.48 Å [MnSe₆ octahedron, angles 84 to 96°]. Se has 3 Mn at 2.48 Å and 1 Se at 2.73 Å.", "DFT ends in this structure both from the starting structure and from a learned potential's guess.", "Formation energy: −0.298 eV per atom, from α-Mn (space group I-43m, taken as ferrimagnetic, unlike the real metal) and trigonal Se (space group P3_121).", "Magnetism: antiferromagnetic, with no net moment. Spins are opposed in 2/3 of the Mn–Mn pairs at 4.24 Å and in 1/3 at 6.00 Å. The moments within atomic spheres, whose radii are about 0.4 of each atom's shortest bond and so grow with it, are Mn ±2.43 μB.", "This is the lowest state found from 18 collinear starts. On one structure close to the final one, rougher runs with fewer k-points give the states these energies in meV per Mn, by the share of Mn–Mn pairs that are opposed: this order (2/3 at 4.24 Å and 1/3 at 6.00 Å), −97; 2/3 at 4.24 Å and none at 6.00 Å, −86; half at 4.24 Å and all at 6.00 Å, −55; 1/3 at 4.24 Å and 1/3 at 6.00 Å, −10.0; parallel (2.9 μB on Mn), 0. With each relaxed and with the full k-points, this state lies 27 meV per Mn below parallel spins.", "This order strains the crystal by up to 0.2% and shifts atoms by up to 0.01 Å, which is averaged out in the structure above.", "Band gap (PBE): none, so it is a metal. The density of states at the Fermi level, averaged over about 0.1 eV, is 0.61 per eV per atom."]}, "run_times": {"this_calculation": ["PBE single point, 23 runs: from 5 s (12 atoms, 32 k-points, spin-polarised) to 34 s (24 atoms, 64 k-points, spin-polarised, light settings) on 4 vCPUs (AMD EPYC), summing to 5.6 min.", "PBE single point, 23 runs (spin-polarised): from 5 s (24 atoms, 4×4×4 k-mesh, light settings) to 38 s (24 atoms, 128 k-points, light settings) on 16 vCPUs, summing to 5.8 min.", "PBE relaxation, 9 runs (spin-polarised): from 6 s (12 atoms, 250 k-points, 5 steps) to 44 s (24 atoms, 100 k-points, 9 steps) on 16 vCPUs (AMD EPYC), summing to 3.8 min.", "PBE relaxation (12 atoms, 54 k-points, spin-polarised, 9 steps): 14 s on 4 vCPUs (AMD EPYC).", "PBE single point with band energies (24 atoms, 216 k-points, bands at 130 k-points, spin-polarised): 94 s on 16 vCPUs (AMD EPYC).", "Together these used 3.4 vCPU-hours."]}}